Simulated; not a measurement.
{"formula": "Lu0.25Sc0.75Ag4", "space_group": "I4/m", "property": "random alloy", "of": {"alloy": "Lu1-xScxAg4", "x": 0.75}, "method": {"name": "r²SCAN on a special quasirandom cell of 80 atoms, at 0 K and without the entropy of mixing", "program": "The DFT code, and icet 4.0 for the arrangement", "known_error": "We have no test on such alloys, and in our tests on eight alloys of two metals, the mixing energy missed the measured or fitted one by 17 meV per atom on average, and by 48 in Cu–Au."}, "notes": ["In our tests two codes' mixing energies differed by up to 1.3 meV per atom, which here would be 0.03 eV in the interaction parameter.", "Neither end member was found to have moments, and the cell was calculated without spin.", "The cell holds only 4 Lu atoms, so it is a rough stand-in for a random alloy.", "The distances are means over each shared site's 12 nearest atoms.", "The formation energy is relative to hcp Sc (ferromagnetic in r²SCAN, unlike the real metal; the moments lower that metal by about 40 meV per Sc atom), hcp Lu (ferromagnetic in r²SCAN, unlike the real metal; the moments lower that metal by about 25 meV per Lu atom) and fcc Ag."], "values": {"mixing_energy_meV_per_atom": 0.9, "interaction_parameter_eV_per_shared_site": 0.023, "formation_energy_eV_per_atom": -0.19, "density_g_per_cm3": 9.41, "volume_Å3_per_atom": 17.96, "volume_above_vegards_law_percent": 0.0, "mean_nearest_neighbour_distances_Å": {"Lu–Ag": 2.97, "Sc–Ag": 2.94}}, "structure": {"cell": {"a": 6.629, "c": 4.088}, "sites": [[{"Lu": 0.25, "Sc": 0.75}, "2a", 0, 0, 0], ["Ag", "8h", 0.1987, 0.4009, 0]], "relaxed_in": "r²SCAN", "starting_structure": "one between the relaxed LuAg4 and ScAg4, both begun in the structure of LuAg4, which is a measured one from the Crystallography Open Database"}, "ground_state": {"method": "r²SCAN", "program": "dft", "energy_above_hull_meV_per_atom": 1}, "notes_on_the_results": {"notes": ["The mixing energy takes the end members on the cell's own k-points, and would be 1.0 meV per atom with them on their usual meshes. In our tests on small cells of metals, the k-points left errors of up to 4 meV per atom in the mixing energy.", "The structure is the supercell's average, in LuAg4's symmetry, and the atoms lie up to 0.05 Å from its sites. A learned potential took the relaxation's first steps, and DFT finished it."]}, "run_times": {"this_property": ["r²SCAN single point, 7 runs: from 8 s (5 atoms, 96 k-points, spin-polarised) to 20 s (10 atoms, 180 k-points, spin-polarised, light settings) on 4 vCPUs (AMD EPYC), summing to 87 s.", "r²SCAN single point, 2 runs (10 atoms, 180 k-points, spin-polarised, light settings): 10 to 16 s each on 16 vCPUs (AMD EPYC).", "r²SCAN relaxation (5 atoms, 384 k-points, 6 steps): 17 s on 4 vCPUs (AMD EPYC).", "r²SCAN single point with band energies (5 atoms, 500 k-points, bands at 366 k-points): 26 s on 4 vCPUs (AMD EPYC).", "The learned potential PET-MAD, first guess at the structure, which DFT may not use (5 atoms): 10 s on 4 vCPUs (Intel Xeon).", "r²SCAN single point, 7 runs: from 7 s (5 atoms, 360 k-points, light settings) to 21 s (10 atoms, 180 k-points, spin-polarised, light settings) on 4 vCPUs (Intel Xeon), summing to 86 s.", "r²SCAN single point, 5 runs: from 7 s (10 atoms, 180 k-points, spin-polarised, light settings) to 9.0 min (80 atoms, 80 k-points) on 16 vCPUs, summing to 9.9 min.", "r²SCAN relaxation (5 atoms, 384 k-points, 5 steps): 16 s on 4 vCPUs (Intel Xeon).", "r²SCAN relaxation (80 atoms, 36 k-points, 3 steps): 2.7 min on 16 vCPUs (AMD EPYC).", "r²SCAN single point with band energies (5 atoms, 500 k-points, bands at 366 k-points): 24 s on 4 vCPUs (Intel Xeon).", "The learned potential PET-MAD, relaxations of the shaken end members, with the choice of their supercell (80 atoms): 22 s on 4 vCPUs (Intel Xeon).", "icet and the learned potential PET-MAD, search for a special quasirandom structure, and its relaxation to start DFT from (80 atoms): 21 s on 4 vCPUs (Intel Xeon).", "Together these used 3.8 vCPU-hours.", "Its runs, timed or not, include those on its pure end members."]}}